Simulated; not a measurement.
{"formula": "Cu2HfTeSe2", "space_group": "C2/m", "property": "band gap", "method": {"name": "HSE06, without phonons or spin–orbit coupling, but for the values that name the coupling", "program": "dft", "known_error": "In our tests on nine compounds of Cu with an early transition metal, HSE06 was usually too wide, by 0.3 eV on average, and in two such oxides of Ag it was within 0.25."}, "notes": ["HSE06's band edges were sought on its k-mesh, at points where the ground state's bands lie at or near their edges, and where its own levels pointed to a narrower gap. So a place that symmetry doesn't fix is usually taken from those bands, and is only rough.", "The change that spin–orbit coupling makes to the gap is from HSE06 made self-consistent with it.", "Coordinates of k are in the reciprocal axes of the conventional cell."], "structure": {"cell": {"a": 19.771, "b": 3.958, "c": 7.204, "beta": 100.06}, "sites": [["Cu", "4i", 0.0467, 0, 0.1555], ["Cu", "4i", 0.2882, 0, 0.5765], ["Hf", "4i", 0.3593, 0, 0.9551], ["Te", "4i", 0.2505, 0, 0.2166], ["Se", "4i", 0.0793, 0, 0.8407], ["Se", "4i", 0.4135, 0, 0.6605]], "relaxed_in": "r²SCAN", "starting_structure": "a calculated one from the Open Quantum Materials Database"}, "values": {"band_gap_eV": 0.84, "gap_type": "indirect", "valence_top_at": "Γ", "conduction_bottom_at": "zone-boundary point k = (0, 0, 0.5)", "least_direct_gap_eV": 1.11, "least_direct_gap_at": "near k = (0.51, 0, 0.05)", "band_gap_with_spin_orbit_eV": 0.75, "least_direct_gap_with_spin_orbit_eV": 1.03}, "ground_state": {"method": "r²SCAN", "program": "dft", "energy_above_hull_meV_per_atom": 49, "band_gap_eV": 0.42, "band_gap_with_spin_orbit_eV": 0.37, "magnetic_order": "none"}, "run_times": {"this_property": ["HSE06 single point with band energies, 2 runs (12 atoms): 11 s (15 k-points, bands at 2 k-points) and 45 s (64 k-points, bands at 4 k-points) on 16 vCPUs (AMD EPYC).", "HSE06 single point (12 atoms, 64 k-points): 34 s on 16 vCPUs (AMD EPYC).", "HSE06+SOC single point with band energies (12 atoms, 15 k-points, bands at 2 k-points): 67 s on 32 vCPUs (AMD EPYC).", "Together these used 60 vCPU-minutes."]}}